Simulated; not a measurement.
{"property": "XPS core-level shifts at a defect", "host": "4H-SiC", "formula": "SiC", "space_group": "P6_3mc", "defect": "Ge on a site of Si next to a vacancy of C", "symbol": "Ge_Si–v_C(+2)", "charge": 2, "series": ["Core-level shifts of Ge in 4H-SiC", "Core-level shifts of the host's atoms around a guest on a site of Si next to a vacancy of C in 4H-SiC"], "method": "Every value is calculated by DFT, and not measured, in the plane-wave PAW program VASP 6.6.1. The cell has 160 sites, on a lattice from r²SCAN in our DFT code, with one mean-value k-point, a cutoff of 410 eV, a finer grid for the density than usual and the PAW files C, Ge_d_GW and Si_GW. The start is the lowest state of this charge in an earlier search of many sites, shapes and spins, in r²SCAN and HSE06. Its relaxation is in the meta-GGA r²SCAN, as a closed shell. That state's bonds, charges and core levels are used to choose at most three atoms, within 5.5 Å of the defect. On that structure, r²SCAN, the screened hybrid HSE06 and the GGA PBEsol give each one's binding energy as the difference of two total energies (ΔSCF), without and with a whole core hole. Its electron leaves the cell, the valence electrons relax, and the atoms and the other core electrons are held. The hole has no spin, and there is no spin–orbit coupling. Such an energy holds a constant of the PAW file, so only its shift is given, from a reference in the same supercell. Our own code aligns each cell with the perfect one by its far atoms' core levels, and takes out the potential of a charged defect's images, as Kumagai and Oba's point charges (Phys. Rev. B 89, 195205) in the crystal's calculated static permittivity. Bader charges are from critic2, with the smooth valence density summed in the whole density's basins, so they can differ from all-electron ones. The warm-ups start from neutral atoms' density, which in a charged cell draws a harmless warning from VASP's mixer (BRMIX).", "definitions": "A positive shift is to a higher binding energy. It's that between two peaks of one sample, with one Fermi level, in the limit of few defects. A defect that moves the Fermi level also moves all the peaks together, which isn't counted. A charged defect's own potential is counted, with no screening by free carriers or by a nearby defect of the other sign. The initial-state part is from the Kohn–Sham core level in the ground state, and the screening part is the rest, which is negative where the electrons screen the hole better than at the reference. The final state is the one that an SCF with a closed shell reached, and there are no satellites, widths or intensities. Few atoms lie beside a dilute defect, so a shift doesn't show that its peak could be seen. A small v is a vacancy.", "lab_check": "This method missed its lab check, whose mark was a mean miss of 25%. On 36 shifts of a host's atom with one or two known bonds changed, r²SCAN's mean miss was 0.63 eV, or 56% of the measured shifts' mean size (59% in HSE06 and 52% in PBEsol). Of the 34 that were measured at 0.3 eV or more, it gave 33 the right sign and 1 almost no shift, but it gave the smaller shift of Si–H in silicon the wrong sign. All are lines of O, C, Si, Ge or As, so no metal's line was checked, and none was measured at a lone defect in a bulk crystal. They are of the same bond at a surface, at an interface or in a film, where its strain, screening and charge differ. Our shift was too large in 13 of the 14 where our defect was charged (mostly O–H), and too small in 15 of the 22 where it was neutral. On 6 shifts between two forms of a guest, mostly in heavily doped or implanted samples, r²SCAN's mean miss was 2.55 eV (89%), with every sign right. Most of that miss is from two shifts in SiO₂ between forms of opposite charge, which it made about 2.5 times too large.", "known_error": "In our tests in r²SCAN, a cell about twice as large moved 35 shifts at 16 charged defects by a mean 0.02 eV (1.5% of their mean size) and at most 0.08, and 12 shifts at 6 neutral ones by a mean 0.04 eV (6%) and at most 0.15, at a deep defect in silicon. A cutoff of 600 eV with harder PAW files for the light elements moved 20 shifts by a mean 0.01 eV (0.7%). Like atoms' core levels in the perfect cells differ by up to 0.04 eV, and mostly by under 0.01, so a shift of under 0.1 eV means little. Searching 61 defects again, with three times the random moves, found a lower state at 7 of their 183 stable charges (4%).", "notes": ["Any electrons in the empty site are counted in its neighbours' Bader charges, and can be shared out unevenly among like atoms, so only their sum is reliable.", "In our tests on a few gas molecules, the frozen core of this PAW file for Si made Si 2p shifts about 10% larger than all-electron ΔSCF's in PySCF with bonds to F or Cl, and about 20% with bonds to O."], "lines": [{"line": "Ge 2p", "atom": "Ge1", "which": "the defect's own Ge", "neighbours_in_r²SCAN": "3 C at 1.95 to 1.96 Å", "Bader_charge_in_r²SCAN_e": 1.04, "against": "the line of Ge_Si(0) in the same crystal", "shift_eV": {"r²SCAN": 0.82, "HSE06": 0.9, "PBEsol": 0.8}, "agreement_between_methods": "The three methods agree on the sign. They span 0.10 eV, or 12% of their mean size.", "parts_in_r²SCAN_eV": {"initial_state": 1.16, "screening": -0.34}, "alignment_and_images_included_in_r²SCAN_eV": 0.6, "reference_sites_in_r²SCAN": [{"neighbours": "4 C at 1.96 Å", "Bader_charge_e": 1.49}]}, {"line": "C 1s", "atom": "C2", "which": "the C whose bonds the defect changes most, or one of several such, which is on or near a site of its own, 2.0 Å from the nearest part of the defect", "neighbours_in_r²SCAN": "3 Si at 1.87 to 1.91 Å and 1 Ge at 1.95 Å", "Bader_charge_in_r²SCAN_e": -2.4, "against": "the line of C on the same kind of site in the perfect crystal", "shift_eV": {"r²SCAN": 0.85, "HSE06": 0.87, "PBEsol": 0.85}, "shift_from_the_mean_line_of_all_its_sites_eV": {"r²SCAN": 0.88, "HSE06": 0.9, "PBEsol": 0.87}, "agreement_between_methods": "The three methods agree on the sign. They span 0.02 eV, or 2% of their mean size.", "parts_in_r²SCAN_eV": {"initial_state": 1.07, "screening": -0.22}, "alignment_and_images_included_in_r²SCAN_eV": 0.56, "reference_sites_in_r²SCAN": [{"share": 0.5, "neighbours": "4 Si at 1.88 to 1.90 Å", "Bader_charge_e": -2.77, "shift_from_the_mean_eV": -0.03}, {"is_this_atom's": true, "share": 0.5, "neighbours": "4 Si at 1.89 Å", "Bader_charge_e": -2.77, "shift_from_the_mean_eV": 0.03}]}, {"line": "Si 2p", "atom": "Si5", "which": "the Si whose bonds the defect changes most, or one of several such, which is on or near a site of its own, 2.0 Å from the nearest part of the defect", "neighbours_in_r²SCAN": "3 C at 1.85 Å", "Bader_charge_in_r²SCAN_e": 2.31, "against": "the line of Si on the same kind of site in the perfect crystal", "shift_eV": {"r²SCAN": 0.98, "HSE06": 1.11, "PBEsol": 0.97}, "shift_from_the_mean_line_of_all_its_sites_eV": {"r²SCAN": 1.0, "HSE06": 1.13, "PBEsol": 0.99}, "agreement_between_methods": "The three methods agree on the sign. They span 0.14 eV, or 14% of their mean size.", "parts_in_r²SCAN_eV": {"initial_state": 1.42, "screening": -0.44}, "alignment_and_images_included_in_r²SCAN_eV": 0.56, "reference_sites_in_r²SCAN": [{"share": 0.5, "neighbours": "4 C at 1.88 to 1.89 Å", "Bader_charge_e": 2.77, "shift_from_the_mean_eV": -0.02}, {"is_this_atom's": true, "share": 0.5, "neighbours": "4 C at 1.89 to 1.90 Å", "Bader_charge_e": 2.76, "shift_from_the_mean_eV": 0.02}]}], "structure_in_r²SCAN": {"shape": "One Ge lies on a 4-fold site of Si, with 3 C at 1.95 to 1.96 Å. A 4-fold site of C is empty, 1.84 Å from the Ge. The empty site of C is of kind 2 of 2, which has 4 Si at 1.89 Å in the perfect crystal. The site of Si that holds Ge is of kind 2 of 2, which has 4 C at 1.89 to 1.90 Å in the perfect crystal.", "largest_force_eV_per_Å": 0.02, "triplet_above_the_closed_shell_at_this_structure_and_k_point_eV": 2.22, "nearest_and_most_shifted_atoms": {"columns": "atom, x, y and z (Å from the defect's middle), Bader charge (e), and initial-state shift (eV; C 1s, Ge 2p and Si 2p) from its own site in the perfect crystal, or for one of the defect's own atoms from its reference", "rows": ["Ge1 0.749 0.432 0.312 +1.04 +1.16", "C2 2.352 -0.475 -0.344 -2.40 +1.07", "C3 0.765 2.276 -0.345 -2.40 +1.06", "C4 0.772 0.445 2.271 -2.40 +1.07", "Si5 -2.393 0.529 0.378 +2.31 +1.42", "Si6 -0.740 -2.338 0.377 +2.31 +1.41", "Si7 -0.741 -0.427 -2.434 +2.45 +1.53", "C8 -2.284 -3.077 -0.317 -2.74 +1.05", "C9 -3.808 -0.439 -0.318 -2.74 +1.06", "C10 -2.291 -1.322 -2.815 -2.75 +1.08", "C11 -2.275 2.235 -0.319 -2.74 +1.07", "C12 0.796 -3.089 -0.321 -2.74 +1.07", "C13 0.801 -1.326 -2.824 -2.75 +1.05", "C14 -0.750 1.359 -2.824 -2.75 +1.05", "C15 -2.286 0.454 2.221 -2.73 +1.03", "C16 -0.750 -2.208 2.221 -2.74 +1.02"]}, "references": {"Ge_Si(0)": "One Ge lies on a 4-fold site of Si, with 4 C at 1.96 Å. The site of Si that holds Ge is of kind 2 of 2, which has 4 C at 1.89 to 1.90 Å in the perfect crystal."}, "primitive_cell_Å": ["3.0779 0.0000 0.0000", "-1.5390 2.6655 0.0000", "0.0000 0.0000 10.0772"], "supercell_matrix": [[0, 4, 0], [2, -1, -1], [-5, -2, 0]], "nearest_image_Å": 12.3}, "run_times": ["r²SCAN relaxation in VASP, with core levels and a triplet's single point, 2 runs (159 to 160 atoms): 444 to 559 s each on 16 vCPUs (AMD EPYC).", "r²SCAN relaxation of the perfect cell in VASP, with core levels (160 atoms): 178 s on 16 vCPUs (AMD EPYC).", "r²SCAN single point in VASP, and its Bader charges in critic2, 3 runs (159 to 160 atoms): 323 to 429 s each on 16 vCPUs (AMD EPYC).", "r²SCAN single points without a core hole and with each, in VASP, from a semilocal warm-up, 4 runs (159 to 160 atoms): 279 to 649 s each on 16 vCPUs (AMD EPYC, Intel Xeon).", "HSE06 single point without a core hole, in VASP, from a semilocal warm-up, 3 runs (159 to 160 atoms): 427 to 562 s each on 16 vCPUs (AMD EPYC, Intel Xeon).", "HSE06 single point with a core hole, in VASP, from a semilocal warm-up, 8 runs (159 to 160 atoms): 395 to 798 s each on 16 vCPUs (AMD EPYC, Intel Xeon).", "PBEsol single points without a core hole and with each, in VASP, from a semilocal warm-up, 4 runs (159 to 160 atoms): 99 to 276 s each on 16 vCPUs (AMD EPYC, Intel Xeon).", "PBEsol single point without a core hole, in VASP, from a semilocal warm-up (160 atoms): 79 s on 16 vCPUs (AMD EPYC)."]}